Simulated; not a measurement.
{"formula": "LiF", "space_group": "Fm-3m", "property": "the electronic and static permittivities, Born charges and optical vibrations at Γ", "method": {"name": "the dielectric response, starting from the crystal as relaxed in revPBE+D3", "program": "our DFT code", "run_in": "revPBE+D3", "as_run": ["Our DFT code calculated the response to a field and the vibrations at Γ by perturbation theory in revPBE+D3, for the relaxed crystal."], "by_quantity": ["birefringence: revPBE+D3, of the electrons alone, at long wavelengths; in size", "refractive index: revPBE+D3, of the electrons alone, at long wavelengths"], "in_general": "Perturbation theory gives the electronic permittivity and, except in most magnets, the Born charges. Where it can't take the ground state's functional, another stands in. Harmonic vibrations give the ions' part. Against measurements, r²SCAN's electronic permittivity was typically 5% off (HSE06's 2%), at worst 31% high or 66% low, and the top frequency 3%. Across 120 crystals, r²SCAN's static permittivity was typically 4% off below 20, and 21% above. Our DFT code gives the electrons' response and force constants. A repeat uses VASP. Our own scripts take slopes where runs give only forces or Berry phases, impose symmetry and sum rules, find the modes, and apply Gonze and Lee's formulas."}, "notes": ["Our DFT code calculated the response to a field and the vibrations at Γ by perturbation theory in revPBE+D3, for the relaxed crystal."], "structure": {"cell": {"a": 4.003}, "sites": [["Li", "4a", 0, 0, 0], ["F", "4b", 0.5, 0.5, 0.5]], "relaxed_in": "revPBE+D3", "starting_structure": "a measured one from the Crystallography Open Database"}, "values": {"electronic_permittivity": 2.05, "static_permittivity": 8.6, "refractive_index": 1.431, "birefringence": 0, "lowest_optical_vibration_at_Γ_in_cm⁻¹": 318, "highest_vibration_at_Γ_without_the_longitudinal_shift_in_cm⁻¹": 318, "highest_vibration_at_Γ_with_the_longitudinal_shift_in_cm⁻¹": 653}, "notes_on_the_results": {"notes": ["Electronic permittivity ε∞, with the ions held: 2.05. Well below the gap and above the vibrations, the mean gives a refractive index of 1.431.", "Born charges in e, as means over directions: Li +1.05, F −1.05.", "Static permittivity, with the ions free and the cell held: 8.61. The ions' part comes from the vibration at 318 cm⁻¹, whose kinetic energy is 73% Li and 27% F.", "Optical vibrations at Γ, without the longitudinal shift, in cm⁻¹: 318* (×3). Those marked * are infrared-active. With the field that a long polar wave brings, the highest frequency in any direction is 653 cm⁻¹."]}, "run_times": {"this_calculation": ["Our DFT code, revPBE+D3 DFPT Γ-point phonons, permittivity and Born charges with their ground state (2 atoms, 8×8×8 k-mesh): 4 s on 4 vCPUs (Intel Xeon)."]}}